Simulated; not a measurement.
{"what": "The least recoil energy that knocks F off a surface, as in sputtering and in the ion step of plasma atomic layer etching", "surface": "bare Al(111), then modified (added F: 9 in the cell, or 10.9 per nm²)", "kick": "It's given to the F atom, along the outward normal.", "series": "Other records change the material, its ending, the modifier, its coverage, the kicked atoms or the angle.", "method": "Born–Oppenheimer molecular dynamics in plane-wave PAW DFT, with r²SCAN in VASP, a cutoff of 400 eV and no dipole correction. It has a shifted 2×2 mesh, Gaussian smearing of 0.2 eV, whose free energy it follows, and the PAW files Al and F.", "search": "The kicked atoms are given one common velocity, and the rest start still, at 0 K. Velocity Verlet moves them on VASP's forces, with no thermostat and a time step that keeps each move under about 0.1 Å. As bonds stretch, the electrons are solved again from spin-polarised starts, and a lower state is taken. A trial near the threshold then goes back to about where that state became the lower. The energy that it still gains is added to the outward motion of the kicked atoms and their ligands. A trial ends once the leading atom has turned back, or has come clear, with whatever it carries, by 2.5 Å more than the covalent radii's sum and at least 4 Å, or by 0.8 Å less once it's over the whole slab and pulled by under 0.2 eV/Å. One that does neither in 1.6 ps or 700 steps, or that nears the slab's next image, counts as not leaving. One that is clear counts as leaving if it has energy to spare. That is its kinetic energy along the normal, less the binding that remains and the numerical drift of the total energy, of which a hot molecule, or one with atoms that weren't kicked, is charged only its rise's share. The binding comes from the slab and the fragment calculated apart, each neutral and as it stands. Kicks are tried until one that takes it off and one that doesn't lie within 6%. That assumes that a stronger kick never does less, which can fail where the atom runs into others or can take them with it. Where that seemed likely, a weaker kick was tried too.", "limits": "This is one site and one direction, and counts only the first flight. What leaves is taken to be neutral, and the electrons stay in their lowest state that was found. Their total spin is free to change, which a real flight may be too quick for, and would then cost more. There are no vibrations, which would spread the threshold, and no spin–orbit coupling, which would lower it for a heavy open-shell atom. It isn't the ion energy at which sputtering begins, since an ion passes on only part of its energy, and that has to be turned outwards.", "check_against_measurements": "Three thresholds in r²SCAN were checked against electron-beam damage. A threshold's largest part is the energy to free an atom, which was checked by 24 elements' cohesive energies, without zero-point or spin–orbit terms. In r²SCAN those are a mean of 0.36 eV (6%) off, and the differences between elements 0.51 eV (25%), of which 94% have the right sign. The three thresholds meet the marks that were set beforehand, but those differences miss theirs, of 20%, so a comparison between elemental solids is rough. Its bonds to other elements weren't checked.", "slab": "Al₆₀F₉, over 83 Å². The slab was cut from the bulk crystal, with 5 atomic layers. The lowest 2 are held at the bulk's places. The modified layer is the lowest, in r²SCAN+rVV10 in our DFT code, of those that learned potentials proposed after 8,672 trial structures. A plasma leaves a layer that is less ordered, and often thicker. Its lattice is r²SCAN+rVV10's, from our DFT code. Its free atoms were relaxed in r²SCAN in VASP, to a largest force of 0.02 eV/Å.", "threshold_in_r²SCAN": {"eV": 8.55, "between_eV": [8.442, 8.906], "found": "where the spare energy vanishes, by interpolation", "the_F_leaves_just_above_it_as": "F", "ratio_to_the_frozen_removal_energy": 1.22}, "the_kicked_atoms": {"about": "In r²SCAN, before the kick. Bonds are judged by distance, up to 1.25 times the covalent radii's sum, but none is counted between a compound's cations, and only one for an H on a non-metal. Bader's charges scatter by about 0.1 e between like atoms.", "kicked_mass_Da": 19.0, "depth_of_the_F_under_the_highest_atom_Å": 0.0, "bonds_to_the_rest_Å": {"F–Al": [1.64]}, "Bader_charges_e": {"the_kicked_F": -0.83, "mean_of_the_atoms_that_hold_it": {"Al": 2.54}}}, "frozen_removal_energy": {"about": "The energy to take the kicked atoms far away with every atom frozen, theirs and the slab's, as single points on the r²SCAN structure. The slab and the free atoms are each neutral, and each the lowest that a few starting spins led to. The other methods start from r²SCAN's electronic states, and only rVV10 has long-range dispersion. Nothing relaxes, so it's more than a desorption energy.", "eV": {"r²SCAN": 7.04, "r²SCAN+rVV10": 7.06, "PBEsol": 7.24, "RPBE": 6.73}, "the_methods": "agree that it costs energy", "spread_eV": 0.51, "spread_%_of_r²SCAN's": 7.2, "moments_in_r²SCAN_μB": {"free F": 1, "the slab that is left": 0.9}, "note": "The slab that is left has 0.9 μB in PBEsol and 0.9 μB in RPBE."}, "trials_in_r²SCAN": [{"kick_eV": 8.442, "outcome": "F comes clear, but would fall back", "after_fs": 62, "steps_calculated": 35, "highest_rise_Å": 3.05, "kinetic_energy_along_the_normal_eV": 0.72, "binding_that_remains_eV": 0.95, "spare_eV": -0.31, "drift_of_the_total_energy_%_of_the_kick": 0.9}, {"kick_eV": 8.906, "outcome": "F leaves", "after_fs": 52, "steps_calculated": 43, "highest_rise_Å": 3.09, "kinetic_energy_along_the_normal_eV": 1.84, "binding_that_remains_eV": 0.74, "spare_eV": 1.0, "gained_by_changes_of_spin_state_eV": 0.02, "drift_of_the_total_energy_%_of_the_kick": 1.2}, {"kick_eV": 10.15, "outcome": "F leaves", "after_fs": 45, "steps_calculated": 43, "highest_rise_Å": 3.11, "kinetic_energy_along_the_normal_eV": 3.07, "binding_that_remains_eV": 0.76, "spare_eV": 2.28, "gained_by_changes_of_spin_state_eV": 0.37, "drift_of_the_total_energy_%_of_the_kick": 0.2}], "the_slowest_flight_that_left": {"about": "In r²SCAN, after the kick of 8.906 eV. The rise, the kinetic energy and the pull are along the normal, for the centre of mass of the kicked atoms with any ligands that hung on them, less any that have broken away. Their moment is that within the PAW spheres, which hold only part of it.", "columns": ["fs", "rise_Å", "kinetic_energy_eV", "the_cell's_potential_energy_eV", "pull_back_eV_per_Å", "moment_μB"], "rows": [[5.88, 0.54, 7.1, 1.78, 4.52, 0.0], [12.74, 1.07, 4.89, 3.77, 3.62, 0.0], [19.54, 1.51, 3.49, 5.04, 2.74, 0.0], [29.22, 2.03, 2.52, 6.04, 1.33, 0.43], [40.29, 2.56, 2.04, 6.53, 0.55, 0.5], [50.22, 3.0, 1.86, 6.59, 0.3, 0.53]], "hardest_pull_eV_per_Å": 4.53, "at_a_rise_of_Å": 0.45, "as_F_comes_clear": {"angle_from_the_normal_deg": 10, "kinetic_energy_of_its_sideways_motion_eV": 0.06, "kinetic_energy_of_the_slab_eV": 0.48, "largest_move_of_an_atom_of_the_slab_Å": 0.4}}, "least_energy_of_a_particle_that_could_give_the_kick": {"about": "By the kinematics of one elastic head-on collision, from the r²SCAN threshold. They hold only for one direct hit from behind the atom, as by an electron that has crossed a thin foil, and aren't thresholds for a plasma's ions.", "an_ion_eV": {"He": 14.9, "Ne": 8.56, "Ar": 9.79, "Kr": 14.2, "Xe": 19.4}, "an_electron_keV": 69.3}, "tests_of_the_method": {"The frozen removal energy in r²SCAN on a shifted 4×4 mesh": {"eV": 7.04, "difference_eV": 0.0, "difference_%": 0.0}}, "structure": {"about": "In Å, with atoms counted from 0.", "cell": [[9.77, 0.0, 0.0], [-4.885, 8.461, 0.0], [0.0, 0.0, 27.6]], "symbols": ["Al", "Al", "Al", "Al", "Al", "Al", "Al", "Al", "Al", "Al", "Al", "Al", "Al", "Al", "Al", "Al", "Al", "Al", "Al", "Al", "Al", "Al", "Al", "Al", "Al", "Al", "Al", "Al", "Al", "Al", "Al", "Al", "Al", "Al", "Al", "Al", "Al", "Al", "Al", "Al", "Al", "Al", "Al", "Al", "Al", "Al", "Al", "Al", "Al", "Al", "Al", "Al", "Al", "Al", "Al", "Al", "Al", "Al", "Al", "Al", "F", "F", "F", "F", "F", "F", "F", "F", "F"], "positions": [[-1.628, 2.82, 2.0], [-1.628, 5.64, 2.0], [-4.071, 7.051, 2.0], [0.814, 1.41, 2.0], [0.814, 4.23, 2.0], [3.256, 0.0, 2.0], [3.256, 2.82, 2.0], [3.256, 5.64, 2.0], [0.814, 7.051, 2.0], [5.699, 1.41, 2.0], [5.699, 4.23, 2.0], [8.141, 0.0, 2.0], [-0.814, 1.41, 4.303], [-0.814, 4.23, 4.303], [-3.256, 5.64, 4.303], [1.628, 0.0, 4.303], [1.628, 2.82, 4.303], [-0.814, 7.051, 4.303], [4.071, 1.41, 4.303], [4.071, 4.23, 4.303], [1.628, 5.64, 4.303], [6.513, 0.0, 4.303], [6.513, 2.82, 4.303], [4.071, 7.051, 4.303], [-0.014, -0.024, 6.643], [-0.011, 2.808, 6.668], [-2.493, 4.209, 6.655], [-2.473, 7.033, 6.655], [2.442, 1.408, 6.679], [-0.01, 5.61, 6.645], [4.876, -0.028, 6.657], [4.85, 2.82, 6.687], [2.451, 4.206, 6.719], [2.442, 7.014, 6.67], [7.305, 1.379, 6.659], [4.87, 5.618, 6.686], [-4.101, 7.059, 9.128], [0.799, 1.397, 9.004], [-1.652, 2.818, 8.997], [-1.607, 5.638, 8.975], [3.258, -0.007, 8.996], [0.839, 4.24, 9.021], [0.829, 7.04, 8.984], [5.686, 1.429, 9.033], [3.294, 2.874, 9.229], [3.269, 5.661, 9.139], [8.143, -0.023, 9.009], [5.686, 4.267, 9.155], [-3.203, 5.726, 11.336], [1.651, -0.008, 11.522], [-0.925, 1.443, 11.262], [-0.848, 4.26, 11.314], [-0.717, 6.952, 11.288], [1.465, 2.767, 11.357], [1.81, 5.608, 11.471], [6.592, -0.073, 11.31], [4.134, 1.203, 11.358], [2.615, 1.712, 14.203], [4.451, 4.617, 13.792], [6.456, 2.9, 11.455], [1.759, 0.285, 13.36], [5.56, 3.385, 13.061], [4.847, 5.391, 15.189], [-4.374, 5.767, 12.711], [2.982, 5.162, 12.915], [1.56, 2.744, 13.226], [4.022, 1.25, 13.238], [3.534, 3.261, 14.529], [2.327, 1.263, 15.753]], "held_atoms": [0, 1, 2, 3, 4, 5, 6, 7, 8, 9, 10, 11, 12, 13, 14, 15, 16, 17, 18, 19, 20, 21, 22, 23], "kicked_atoms": [68], "direction_of_the_kick": [0, 0, 1], "moves_of_over_0.2_Å_by_the_end_of_the_trial_at_8.906_eV": {"Al 57": [-0.02, -0.04, 0.31], "F 60": [0.0, 0.01, 0.4], "F 67": [0.0, 0.0, 0.21], "F 68": [0.18, 0.27, 3.09]}}, "run_times": ["r²SCAN relaxation in VASP (69 atoms): 748 s on 32 vCPUs (Intel Xeon).", "single point in VASP (r²SCAN), 7 runs (68 to 69 atoms): 162 to 1,843 s each on 32 vCPUs (AMD EPYC, Intel Xeon).", "single points of a free atom or molecule in VASP, in several spin states (r²SCAN) (1 atoms): 45 s on 16 vCPUs (AMD EPYC).", "a leg of a r²SCAN trajectory in VASP, 5 runs (69 atoms): 2,970 to 5,086 s each on 32 vCPUs (AMD EPYC, Intel Xeon).", "single points in VASP (r²SCAN, r²SCAN+rVV10, PBEsol, RPBE), 2 runs (68 to 69 atoms): 254 to 946 s each on 32 vCPUs (AMD EPYC, Intel Xeon).", "single points of a free atom or molecule in VASP, in several spin states (r²SCAN, r²SCAN+rVV10, PBEsol, RPBE) (1 atoms): 59 s on 16 vCPUs (AMD EPYC).", "r²SCAN single point in VASP, with Bader's charges by critic2 (69 atoms): 156 s on 32 vCPUs (AMD EPYC)."]}